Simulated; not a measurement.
{"formula": "PbNi2GeO6", "space_group": "R3", "property": "band gap", "method": {"name": "HSE06, without phonons or spin–orbit coupling, but for the values that name the coupling", "program": "dft", "known_error": "In our tests on 44 magnetic insulators of 3d metals, HSE06 missed the measured gap, mostly an edge of absorption, by 0.7 eV on average, and was usually too wide."}, "notes": ["The least direct gap is taken within one spin.", "HSE06's band edges were sought on its k-mesh, at points where the ground state's bands lie at or near their edges, and where its own levels pointed to a narrower gap. So a place that symmetry doesn't fix is usually taken from those bands, and is only rough.", "That is with the moments along c, and is only an estimate, since a magnet's band edges may be other states in the two methods.", "Coordinates of k are in the reciprocal axes of the conventional cell.", "The remaining notes are on the crystal's structure and ground state.", "r²SCAN+U can choose the wrong magnetic order, or give one to a crystal that really has none."], "structure": {"cell": {"a": 5.175, "c": 13.826}, "sites": [["Pb", "3a", 0, 0, 0], ["Ni", "3a", 0, 0, 0.208], ["Ni", "3a", 0, 0, 0.7152], ["Ge", "3a", 0, 0, 0.509], ["O", "9b", 0.0012, 0.3566, 0.7816], ["O", "9b", 0.0601, 0.6849, 0.2724]], "relaxed_in": "r²SCAN+U (U = 2.4 eV on Ni)", "starting_structure": "a calculated one from the Alexandria database"}, "values": {"band_gap_eV": 1.6, "gap_type": "indirect", "valence_top_at": "near k = (0.31, 0.11, 0.34)", "conduction_bottom_at": "Γ", "least_direct_gap_eV": 1.65, "least_direct_gap_at": "Γ", "band_gap_with_spin_orbit_eV": 1.61, "sizes_of_the_largest_moments_within_atomic_spheres_μB": {"Ni": 1.7}}, "ground_state": {"method": "r²SCAN+U", "program": "dft", "energy_above_hull_meV_per_atom": 65, "band_gap_eV": 0.78, "band_gap_with_spin_orbit_eV": 0.79, "magnetic_order": "ferrimagnetic"}, "notes_on_the_results": {"notes": ["Both edges belong to the spin of the positive moments.", "The gap with spin–orbit coupling is HSE06's, plus the 0.01 eV that the coupling adds to the gap in r²SCAN+U on this structure.", "The remaining notes are on the crystal's structure and ground state.", "Its opposed Ni moments are equal, as in an antiferromagnet, and it counts as ferrimagnetic only because no symmetry relates their sites."]}, "run_times": {"this_property": ["HSE06 single point with band energies (10 atoms, 4×4×4 k-mesh, bands at 2 k-points, spin-polarised): 27 s on 16 vCPUs (Intel Xeon)."]}}